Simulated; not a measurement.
{"formula": "Y3Si6N11", "space_group": "P4bm", "property": "band gap under pressure", "method": {"name": "r²SCAN, from cells of slightly less and more volume with the shape and atoms relaxed, at 0 K", "program": "dft", "known_error": "In our tests of r²SCAN on nine mostly stiff crystals without moments, the gap's dE/d ln V was on average 1.0 eV from the measured one and its dE/dP 7 meV per GPa, though a soft crystal's error per GPa can be many times that."}, "notes": ["The remaining notes are on the crystal's structure and ground state.", "The gap in r²SCAN is typically 20 to 30% too narrow, by our tests."], "caution": "Some of these results are doubtful; see the notes after them.", "values": {"gap_slope_with_pressure_meV_per_GPa": null, "gap_slope_with_log_volume_eV": null, "least_direct_gap_slope_with_log_volume_eV": -1.71, "hydrostatic_bulk_modulus_GPa": 153}, "structure": {"cell": {"a": 9.9, "c": 4.85}, "sites": [["Y", "2a", 0, 0, 0], ["Y", "4c", 0.1826, 0.6826, 0.0128], ["Si", "4c", 0.3809, 0.8809, 0.07], ["Si", "8d", 0.0798, 0.2083, 0.5579], ["N", "2b", 0.5, 0, 0.1012], ["N", "4c", 0.3476, 0.8476, 0.7218], ["N", "8d", 0.0791, 0.2235, 0.2036], ["N", "8d", 0.0793, 0.8189, 0.6799]], "relaxed_in": "r²SCAN", "starting_structure": "a calculated one from the Materials Project"}, "ground_state": {"method": "r²SCAN", "program": "dft", "energy_above_hull_meV_per_atom": 0, "band_gap_eV": 3.5, "magnetic_order": "none"}, "notes_on_the_results": {"notes": ["With 2% less and more volume (steps of 0.02 in ln V), and the shape and atoms relaxed, the pressure changes by +3.11 and −3.00 GPa, which is a bulk modulus of 153 GPa. Each 1% of volume changes a by 0.32% and c by 0.35%.", "The r²SCAN gap changes by −8 meV when squeezed and by −2 meV when stretched. Those make no single slope, as the bottom of the conduction bands moves to another k-point when stretched. The squeezed side alone gives a dE/d ln V of 0.42 eV and the stretched side −0.09, and neither counts as a result.", "The least direct gap changes by +35 meV when squeezed and by −33 meV when stretched, so its dE/d ln V is −1.71 eV and its dE/dP is 11.2 meV per GPa."]}, "run_times": {"this_property": ["r²SCAN relaxation in a fixed cell, 5 runs (40 atoms, 80 k-points): from 27 s (3 steps) to 51 s (2 steps) on 16 vCPUs (AMD EPYC), summing to 3.3 min.", "r²SCAN single point with band energies, 3 runs (40 atoms, 24 k-points, bands at 41 k-points): 19 to 25 s each on 16 vCPUs (AMD EPYC), summing to 68 s.", "Together these used 71 vCPU-minutes."]}}